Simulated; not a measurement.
{"formula": "Hf2Ti4In2C", "space_group": "Immm", "property": "orbital make-up of the electronic states", "method": {"name": "r²SCAN, with Löwdin's projections of the states", "program": "our DFT code", "known_error": "In our tests on 61 crystals, our DFT code and VASP agreed within 0.05 eV on a centre and 1 point on a share nine times in ten, but another choice of orbitals often changes a share by 10 to 60% of itself, and typically moves a centre by 0.1 eV, or by 0.3 for an early metal's d and 0.7 for a metal's p."}, "notes": ["Our DFT code projects the states on free atoms' orbitals, made orthogonal by Löwdin's method, and our own script averages over energy, so counts and shares are approximate.", "A shell's centre is the mean energy of the middle 80% of its filled states, over all its element's atoms, and its marks are the means around their 10% and 90% points. Its count includes its share of the bonds, so a formally empty shell has one too.", "Energies are from the Fermi level, and states are counted down to −17 eV. A shell may have gaps between its marks, so its centre is a mean and needn't be a level. Weight in a distant band can pull a mark far out, and the centre too.", "Densities of states are of both spins, and are converged to about 5%, except beside narrow peaks and in dips. Those at the Fermi level are averaged over about 0.1 eV, so beside a steep edge they take in its tail.", "The rest of the states lies in shells that aren't named, such as most elements' outer s, or in no orbital, as between the atoms. Most metals' empty p shells aren't projected on, so their neighbours' counts and shares take in part of that weight.", "These states are calculated without spin–orbit coupling, which would split Hf 5d and In 5p."], "caution": "The crystal's structure or ground state is in some doubt; see the notes after the results.", "values": {"filled_shells": {"Hf 5d": {"electrons_per_atom": 3.1, "centre_eV": -1.94, "lower_mark_eV": -5.5, "upper_mark_eV": -0.4}, "Ti 3d": {"electrons_per_atom": 2.8, "centre_eV": -1.55, "lower_mark_eV": -4.5, "upper_mark_eV": -0.3}, "In 5s": {"electrons_per_atom": 1.1, "centre_eV": -6.37, "lower_mark_eV": -7.4, "upper_mark_eV": -3.8}, "In 5p": {"electrons_per_atom": 2.7, "centre_eV": -2.46, "lower_mark_eV": -4.9, "upper_mark_eV": -1.1}, "C 2p": {"electrons_per_atom": 3.4, "centre_eV": -3.81, "lower_mark_eV": -5.0, "upper_mark_eV": -1.8}}, "states_at_the_fermi_level_per_eV_per_atom": 0.6, "mean_states_per_eV_per_atom_in_ranges_from_the_fermi_level": {"−1.5 to 0 eV": 0.82, "−0.3 to 0 eV": 0.74, "0 to 0.3 eV": 0.6, "0 to 1.5 eV": 0.9}, "shares_at_the_fermi_level_percent": {"Ti 3d": 67, "Hf 5d": 19, "In 5p": 5, "C 2p": 2, "In 5s": 1, "the rest": 6}, "states_at_the_fermi_level_per_eV_per_atom_of_its_element": {"Hf 5d": 0.51, "Ti 3d": 0.9, "In 5s": 0.015, "In 5p": 0.15, "C 2p": 0.12}}, "structure": {"cell": {"a": 6.238, "b": 6.254, "c": 8.153}, "sites": [["Hf", "4i", 0, 0, 0.2773], ["Ti", "8n", 0.2242, 0.2521, 0], ["In", "4j", 0.5, 0, 0.2366], ["C", "2a", 0, 0, 0]], "relaxed_in": "r²SCAN", "starting_structure": "a calculated one from the Alexandria database"}, "ground_state": {"method": "r²SCAN", "program": "our DFT code", "energy_above_hull_meV_per_atom": 62, "magnetic_order": "antiferromagnetic"}, "notes_on_the_results": {"notes": ["Within 1.5 eV of the Fermi level the density of states, per eV and atom and averaged over about 0.1 eV, is highest (1.21) at +0.95 eV. Within 1.5 eV of the Fermi level it is lowest (0.54) at +0.10 eV.", "The remaining notes are on the crystal's structure and ground state.", "The crystal's relaxation began in space group I4/mmm with 9 atoms in the primitive cell, and didn't keep that symmetry.", "DFT often gives a metal weak moments that the real one lacks, so this one's may not be real."]}, "run_times": {"this_property": ["Our DFT code, r²SCAN single point with density of states (9 atoms, 8×8×8 k-mesh, 15×15×15 k-mesh for the density of states, spin-polarised): 2.4 min on 16 vCPUs (AMD EPYC)."]}}